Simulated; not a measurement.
{"film": "amorphous InGaZnO₄", "defect": "one H in an oxygen vacancy", "method": "Plane-wave PAW DFT in VASP 6.6.1, with the potentials In_d, Ga_d_GW, Zn, O and H, at 450 eV, in a periodic amorphous cell of about 72 metal atoms, made self-consistent at the one k-point (¼, ¼, ¼). Each run begins with a rough one in PBEsol, which in a charged cell gives a BRMIX warning, as it starts from neutral atoms. Every run is a single point at a structure that r²SCAN relaxed in our DFT code, in a cell that a learned potential had quenched. A defect's structure is a minimum from a search about one site. It needn't be the lowest there, nor its charge the stable one. The cell has one defect for about 100 O, and a uniform background cancels any charge. Its O are matched to the perfect film's by the least movement, which also names any vacant site, and a distance from the defect is from the nearest of that site and its H. r²SCAN and LAK are meta-GGAs, and HSE06 is a screened hybrid. A quadrupole coupling, as NMR sees it, is C_Q = eQV_zz/h, where V_zz is the largest principal value in size of the electric field gradient at the nucleus, with the atoms at rest and no spin. η is that tensor's asymmetry, from 0 to 1, and near 1 the sign of C_Q means little. Q is 2.85783 for ²H, −25.58 for ¹⁷O, 772 for ¹¹⁵In, 107 for ⁷¹Ga and 122 for ⁶⁷Zn, in mb (Pyykkö, Mol. Phys. 116, 1328, 2018), the last good to 8%. The cores are frozen, so their polarisation is left out. The atoms described are any H, any hydroxyl's O, the nearest metal to any H on metal and, where electrons are trapped, the nearby metal or pair of metals whose spheres gain most s electrons in r²SCAN. Beside an H, those must also match the metals that hold the electrons in our DFT code. If that leaves no O or no metal, the most changed one is added, which is that within 4 Å whose 1s level the defect moves most, up or down. In, Ga and Zn count as bonded to O within 2.65, 2.35 and 2.5 Å, and to H within 2.45, 2.2 and 2.25, and H to O within 1.3.", "film's_making": "The film is modelled by 8 cubic, periodic and stoichiometric cells of 168 atoms, with no surface and no hydrogen of their own. A learned potential cooled each from a melt, at 10 K/ps from 1,900 to 700 K, at no pressure. r²SCAN relaxed the cells to zero pressure, though a cube keeps a shear stress of about 1 GPa, and aged them: it put a vacancy (neutral, and +2) or a proton at each O, or a hydride beside each metal atom, relaxed, undid that and relaxed again, and kept any form that was over 0.04 eV lower with no O–O or metal–metal bond. A wider search can still find lower ones. A sputtered or ALD film isn't made so, and its structure may differ.", "known_errors": "Against PySCF's r²SCAN with all electrons in 11 small molecules, the gradients at In, Ga and Zn were on average 10 to 12% too small with the usual potentials, and 2 to 4% with semicore ones, which free the next s and p shells. With either they were about 4% too small at O, and 3% too large at H. In four cells of amorphous InGaZnO₄, semicore potentials raised In's by 10%, Ga's by 9% and Zn's by 4%. No value here is corrected for that. In five defects' cells with the usual potentials, a cutoff of 600 eV or four k-points moved an element's in r²SCAN by under 1% on average. No larger cell was tried, and no second code has repeated a film.", "lab_check": "Against seven measured couplings of Zn, Ga and O in crystalline oxides and hydroxides, r²SCAN's median miss was 20%, which misses our bar of 15%, LAK's 20% and HSE06's 18%. r²SCAN's were 20 to 26% too small at three Ga, 43% at the one Zn, and up to 17% too large at three O. With semicore potentials, which we tried afterwards, its median miss was 18%. We found none at In or H, or in a film.", "series": "Quadrupole couplings: single H atoms in oxygen vacancies in amorphous InGaZnO₄", "cell": {"name": "cell 3, site 99", "atoms_with_no_defect": "In24 Ga24 Zn24 O96", "side_Å": 12.92, "film's_density_g/cm³": 5.84}, "charge": "−1", "hydrogen_is": "H on metal", "metals_about_the_vacant_site_in_the_perfect_film": "InZn2", "atoms_within_4_Å_of_the_defect_or_described_below,_by_their_numbers_in_this_cell,_xyz_in_Å": "the vacant site: -0.22 -0.18 0.44; H 167: 0.00 0.00 0.00; Zn 53: -1.17 -0.62 -1.12; In 2: 1.01 1.58 0.61; Zn 65: -0.11 -0.27 2.79; O 85: 0.46 -1.99 2.11; O 138: -1.77 1.28 -1.55; O 76: -0.89 2.37 1.16; O 159: 1.62 0.70 2.39; O 75: -0.31 -1.55 -2.52; Ga 34: -2.37 1.86 0.10; O 153: 1.25 0.53 -2.80; Zn 57: 1.99 -1.21 -2.10; O 97: -1.96 0.35 3.03; O 74: 2.77 1.47 -0.51; Zn 54: -0.28 1.86 -2.71; O 82: -2.95 -1.41 -0.99; O 111: -1.53 -3.40 0.19; Ga 36: -0.77 -3.40 1.95; O 105: -3.72 0.83 0.75; O 140: 2.03 -2.88 -1.10; In 10: 2.37 -1.61 2.73; Zn 69: -1.44 2.24 3.16; Ga 38: -3.19 -2.73 0.26; Ga 29: -3.66 -0.12 2.34", "about_this_form": ["A wider search in r²SCAN has since found a lower form at this site and charge.", "Its H is bonded as at charge +1, and metals nearby trap the two further electrons. Except in Ga-rich films with no In, such forms nearly always lie over their site's form at +1 in HSE06, even with the Fermi level at the conduction edge."], "nuclei": [{"nucleus": "²H of atom 167", "is": "an H on metal", "neighbours_(and_how_many_O_each_metal_has)": "Zn at 1.74 Å (3 O), In at 1.97 Å (4 O); nearest O at 2.68 and 2.78 Å", "C_Q_MHz": {"r²SCAN": 0.056, "LAK": 0.058, "HSE06": 0.059}, "η": {"r²SCAN": 0.09, "LAK": 0.08, "HSE06": 0.08}}, {"nucleus": "¹⁷O of atom 140", "is": "the most changed O within 4 Å", "neighbours_(and_how_many_O_each_metal_has)": "Zn at 1.95 Å (5 O), Zn at 2.00 Å (4 O), In at 2.05 Å (6 O)", "from_the_defect_Å": 3.69, "in_the_perfect_film": "Ga at 1.85 Å (4 O), Zn at 1.97 Å (5 O), In at 2.12 Å (5 O)", "moved_from_there_Å": 0.63, "in_the_perfect_film_in_r²SCAN": {"C_Q_MHz": 5.02, "η": 0.53}, "C_Q_MHz": {"r²SCAN": 4.47, "LAK": 4.16, "HSE06": 4.67}, "η": {"r²SCAN": 0.46, "LAK": 0.5, "HSE06": 0.46}}, {"nucleus": "⁶⁷Zn of atom 53", "is": "the nearest metal to an H on metal", "neighbours": "O at 1.89, 1.95 and 2.04 Å; H at 1.74 Å; nearest metal Ga at 3.02 Å", "from_the_defect_Å": 1.74, "in_the_perfect_film": "O at 1.91, 1.93, 1.96 and 2.03 Å; nearest metal Ga at 2.92 Å", "moved_from_there_Å": 0.09, "in_the_perfect_film_in_r²SCAN": {"C_Q_MHz": 17.1, "η": 0.76}, "C_Q_MHz": {"r²SCAN": 23.1, "LAK": 23.5, "HSE06": 23.5}, "η": {"r²SCAN": 0.32, "LAK": 0.32, "HSE06": 0.33}}, {"nucleus": "⁷¹Ga of atom 36", "is": "a metal with a share of the trapped electrons", "neighbours": "O at 1.88, 1.90 and 1.92 Å; nearest metal Ga at 2.65 Å", "from_the_defect_Å": 3.6, "in_the_perfect_film": "O at 1.83, 1.85, 1.87 and 1.89 Å; nearest metal In at 3.02 Å", "moved_from_there_Å": 1.92, "s_electrons_gained_in_r²SCAN": 0.12, "in_the_perfect_film_in_r²SCAN": {"C_Q_MHz": 18.3, "η": 0.18}, "C_Q_MHz": {"r²SCAN": 19.5, "LAK": -20.7, "HSE06": -20.3}, "η": {"r²SCAN": 0.94, "LAK": 0.98, "HSE06": 0.99}}], "other_atoms_within_4_Å": {"columns": "the atom (and its neighbours), its distance from the defect in Å, C_Q in MHz in the perfect film in r²SCAN, the same here in r²SCAN, LAK and HSE06, and η here in r²SCAN", "rows": ["In 2 (4 O and 1 H, was 5 O) 1.97 -162 -163 -161 -173 0.63", "Zn 65 (4 O, was 5 O) 2.35 25.9 -14.8 -15.1 -15.5 0.82", "O 85 (InGaZn) 2.55 4.53 5.65 5.23 5.88 0.76", "O 138 (InGaZn2) 2.68 -2.83 -3.01 -2.84 -3.12 0.42", "O 76 (In2GaZn) 2.73 1.93 2.38 2.25 2.45 0.77", "O 159 (In3Zn) 2.82 3.38 3.13 2.84 3.39 0.53", "O 75 (InGaZn2) 2.98 3.48 3.37 3.18 3.52 0.34", "Ga 34 (4 O) 2.99 14.7 15.6 15.6 16.1 0.23", "O 153 (In2Zn2) 3.11 3.11 3.44 3.20 3.58 0.36", "Zn 57 (5 O) 3.13 -25.8 -27.4 -28.0 -28.7 0.82", "O 97 (InGaZn2) 3.16 -2.04 -2.66 -2.50 -2.80 0.57", "O 74 (In4) 3.18 3.76 3.98 3.79 4.09 0.38", "Zn 54 (4 O) 3.30 -14.9 -15.0 -15.2 -15.6 0.54", "O 82 (Ga2Zn) 3.32 5.86 6.02 5.66 6.21 0.03", "O 111 (InGa2) 3.49 5.51 3.63 3.39 3.80 0.38", "O 105 (Ga2Zn) 3.66 6.21 6.09 5.71 6.28 0.35", "In 10 (5 O) 3.74 233 219 217 231 0.78", "Zn 69 (4 O) 3.84 21.6 23.1 23.6 23.8 0.54", "Ga 38 (4 O) 3.92 10.5 15.8 15.8 16.3 0.61", "Ga 29 (4 O) 3.93 10.7 -7.2 -7.2 -7.3 0.94"]}, "run_times": ["r²SCAN ground state, with core levels and field gradients, in VASP, 2 runs (168 atoms): 440 to 898 s each on 16 vCPUs (AMD EPYC).", "LAK ground state, with core levels and field gradients, in VASP (168 atoms): 651 s on 16 vCPUs (AMD EPYC).", "HSE06 ground state, with core levels and field gradients, in VASP (168 atoms): 3,532 s on 16 vCPUs (AMD EPYC)."]}